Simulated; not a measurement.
{"series": "Responses to fields and strains: Hf0.5Zr0.5O2 with n Y on cation sites and n Ta on cation sites, in a cell of 32 formula units, stress-free", "what_changes": "the number n", "about": "These values are gathered from the members' own records, and the series may have further members that aren't given here. A pair of members is compared in the methods that have both. The methods disagree on it if two put it in opposite orders, each by more than any stated margin, and it's otherwise too close to tell if one is within that margin. Signs are counted likewise. A percentage is null where the mean size is within the margin. Agreement between methods doesn't show that they're right.", "quantities": [{"quantity": "the polar phase's mean static permittivity", "methods_and_checks": ["DFT, for one domain at 0 K, from structures that the learned potential PET-MAD proposed. Each functional has its own relaxations. Against measurements, the static permittivity of stress-free cells in r²SCAN+rVV10 had errors of −31 to +145% (8 values) in HfO2 and its alloys and −11 to +27% (6 values) in ZrO2 and its alloys."], "members": [{"member": "n = 0 (Hf16Zr16O64)", "r²SCAN+rVV10": 22.9, "r²SCAN": 23.6, "PBEsol": 24.2, "LDA": 22.7, "HSE06": 22.7}, {"member": "n = 1 (Hf15Zr15YTaO64)", "r²SCAN+rVV10": 23.1, "r²SCAN": 24.0, "PBEsol": 24.5, "LDA": 23.0, "HSE06": 23.0}, {"member": "n = 2 (Hf14Zr14Y2Ta2O64)", "r²SCAN+rVV10": 23.4, "r²SCAN": 24.3, "PBEsol": 24.8, "LDA": 23.2, "HSE06": 23.3}, {"member": "n = 4 (Hf12Zr12Y4Ta4O64)", "r²SCAN+rVV10": 24.1, "r²SCAN": 25.2, "PBEsol": 25.4, "LDA": 23.7, "HSE06": 24.2}], "agreement": {"margin": 0.2, "all methods": {"on_each_member's_sign": {"agree": 4, "disagree": 0}, "on_each_pair's_order": {"agree": 4, "disagree": 0, "too_close_to_tell": 2}}, "r²SCAN against r²SCAN+rVV10": {"on_each_member's_sign": {"agree": 4, "disagree": 0}, "on_each_pair's_order": {"agree": 5, "disagree": 0, "too_close_to_tell": 1}, "mean_difference": 0.9, "mean_absolute_difference_as_percent_of_the_mean_size": 3.9, "mean_absolute_difference_in_changes_between_members_as_percent_of_their_mean_size": 30.8}, "PBEsol against r²SCAN+rVV10": {"on_each_member's_sign": {"agree": 4, "disagree": 0}, "on_each_pair's_order": {"agree": 5, "disagree": 0, "too_close_to_tell": 1}, "mean_difference": 1.35, "mean_absolute_difference_as_percent_of_the_mean_size": 5.8, "mean_absolute_difference_in_changes_between_members_as_percent_of_their_mean_size": 10.3}, "LDA against r²SCAN+rVV10": {"on_each_member's_sign": {"agree": 4, "disagree": 0}, "on_each_pair's_order": {"agree": 4, "disagree": 0, "too_close_to_tell": 2}, "mean_difference": -0.225, "mean_absolute_difference_as_percent_of_the_mean_size": 1.0, "mean_absolute_difference_in_changes_between_members_as_percent_of_their_mean_size": 23.1}, "HSE06 against r²SCAN+rVV10": {"on_each_member's_sign": {"agree": 4, "disagree": 0}, "on_each_pair's_order": {"agree": 5, "disagree": 0, "too_close_to_tell": 1}, "mean_difference": -0.075, "mean_absolute_difference_as_percent_of_the_mean_size": 0.5, "mean_absolute_difference_in_changes_between_members_as_percent_of_their_mean_size": 23.1}}}, {"quantity": "the polar phase's e33, in C/m²", "methods_and_checks": ["DFT, for one domain at 0 K, from structures that the learned potential PET-MAD proposed. Each functional has its own relaxations. Signs are for an axis along the polarisation, as counted from the fluorite structure. This quantity wasn't checked against measurements in HfO2 or ZrO2."], "members": [{"member": "n = 0 (Hf16Zr16O64)", "r²SCAN+rVV10": -1.52, "r²SCAN": -1.37, "PBEsol": -1.44, "LDA": -1.61, "HSE06": -1.35}, {"member": "n = 1 (Hf15Zr15YTaO64)", "r²SCAN+rVV10": -1.55, "r²SCAN": -1.42, "PBEsol": -1.46, "LDA": -1.63, "HSE06": -1.38}, {"member": "n = 2 (Hf14Zr14Y2Ta2O64)", "r²SCAN+rVV10": -1.55, "r²SCAN": -1.41, "PBEsol": -1.45, "LDA": -1.63, "HSE06": -1.36}, {"member": "n = 4 (Hf12Zr12Y4Ta4O64)", "r²SCAN+rVV10": -1.69, "r²SCAN": -1.6, "PBEsol": -1.55, "LDA": -1.73, "HSE06": -1.55}], "agreement": {"margin": 0.015, "all methods": {"on_each_member's_sign": {"agree": 4, "disagree": 0}, "on_each_pair's_order": {"agree": 4, "disagree": 0, "too_close_to_tell": 2}}, "r²SCAN against r²SCAN+rVV10": {"on_each_member's_sign": {"agree": 4, "disagree": 0}, "on_each_pair's_order": {"agree": 5, "disagree": 0, "too_close_to_tell": 1}, "mean_difference": 0.128, "mean_absolute_difference_as_percent_of_the_mean_size": 8.1, "mean_absolute_difference_in_changes_between_members_as_percent_of_their_mean_size": 37.3}, "PBEsol against r²SCAN+rVV10": {"on_each_member's_sign": {"agree": 4, "disagree": 0}, "on_each_pair's_order": {"agree": 4, "disagree": 0, "too_close_to_tell": 2}, "mean_difference": 0.103, "mean_absolute_difference_as_percent_of_the_mean_size": 6.5, "mean_absolute_difference_in_changes_between_members_as_percent_of_their_mean_size": 37.3}, "LDA against r²SCAN+rVV10": {"on_each_member's_sign": {"agree": 4, "disagree": 0}, "on_each_pair's_order": {"agree": 5, "disagree": 0, "too_close_to_tell": 1}, "mean_difference": -0.0725, "mean_absolute_difference_as_percent_of_the_mean_size": 4.6, "mean_absolute_difference_in_changes_between_members_as_percent_of_their_mean_size": 29.4}, "HSE06 against r²SCAN+rVV10": {"on_each_member's_sign": {"agree": 4, "disagree": 0}, "on_each_pair's_order": {"agree": 4, "disagree": 0, "too_close_to_tell": 2}, "mean_difference": 0.167, "mean_absolute_difference_as_percent_of_the_mean_size": 10.6, "mean_absolute_difference_in_changes_between_members_as_percent_of_their_mean_size": 29.4}}}, {"quantity": "the polar phase's d33 with its plane clamped, in pm/V", "methods_and_checks": ["DFT, for one domain at 0 K, from structures that the learned potential PET-MAD proposed. Each functional has its own relaxations. Signs are for an axis along the polarisation, as counted from the fluorite structure. This quantity wasn't checked against measurements in HfO2 or ZrO2."], "members": [{"member": "n = 0 (Hf16Zr16O64)", "r²SCAN+rVV10": -3.88, "r²SCAN": -3.48, "PBEsol": -3.82, "LDA": -4.16, "HSE06": -3.32}, {"member": "n = 1 (Hf15Zr15YTaO64)", "r²SCAN+rVV10": -4.05, "r²SCAN": -3.66, "PBEsol": -3.95, "LDA": -4.29, "HSE06": -3.47}, {"member": "n = 2 (Hf14Zr14Y2Ta2O64)", "r²SCAN+rVV10": -4.12, "r²SCAN": -3.71, "PBEsol": -3.99, "LDA": -4.34, "HSE06": -3.47}, {"member": "n = 4 (Hf12Zr12Y4Ta4O64)", "r²SCAN+rVV10": -4.62, "r²SCAN": -4.34, "PBEsol": -4.37, "LDA": -4.72, "HSE06": -4.09}], "agreement": {"margin": 0.05, "all methods": {"on_each_member's_sign": {"agree": 4, "disagree": 0}, "on_each_pair's_order": {"agree": 5, "disagree": 0, "too_close_to_tell": 1}}, "r²SCAN against r²SCAN+rVV10": {"on_each_member's_sign": {"agree": 4, "disagree": 0}, "on_each_pair's_order": {"agree": 5, "disagree": 0, "too_close_to_tell": 1}, "mean_difference": 0.37, "mean_absolute_difference_as_percent_of_the_mean_size": 8.9, "mean_absolute_difference_in_changes_between_members_as_percent_of_their_mean_size": 17.5}, "PBEsol against r²SCAN+rVV10": {"on_each_member's_sign": {"agree": 4, "disagree": 0}, "on_each_pair's_order": {"agree": 5, "disagree": 0, "too_close_to_tell": 1}, "mean_difference": 0.135, "mean_absolute_difference_as_percent_of_the_mean_size": 3.2, "mean_absolute_difference_in_changes_between_members_as_percent_of_their_mean_size": 26.2}, "LDA against r²SCAN+rVV10": {"on_each_member's_sign": {"agree": 4, "disagree": 0}, "on_each_pair's_order": {"agree": 5, "disagree": 0, "too_close_to_tell": 1}, "mean_difference": -0.21, "mean_absolute_difference_as_percent_of_the_mean_size": 5.0, "mean_absolute_difference_in_changes_between_members_as_percent_of_their_mean_size": 24.5}, "HSE06 against r²SCAN+rVV10": {"on_each_member's_sign": {"agree": 4, "disagree": 0}, "on_each_pair's_order": {"agree": 5, "disagree": 0, "too_close_to_tell": 1}, "mean_difference": 0.58, "mean_absolute_difference_as_percent_of_the_mean_size": 13.9, "mean_absolute_difference_in_changes_between_members_as_percent_of_their_mean_size": 16.6}}}, {"quantity": "the tetragonal phase's mean static permittivity", "methods_and_checks": ["DFT, for one domain at 0 K, from structures that the learned potential PET-MAD proposed. Each functional has its own relaxations. Against measurements, the static permittivity of stress-free cells in r²SCAN+rVV10 had errors of −31 to +145% (8 values) in HfO2 and its alloys and −11 to +27% (6 values) in ZrO2 and its alloys."], "members": [{"member": "n = 0 (Hf16Zr16O64)", "r²SCAN+rVV10": 60.2, "r²SCAN": 77.3, "PBEsol": 63.4, "LDA": 46.2, "HSE06": 62.9}, {"member": "n = 1 (Hf15Zr15YTaO64)", "r²SCAN+rVV10": 92.1, "r²SCAN": 89.5, "PBEsol": 83.0, "LDA": 51.1, "HSE06": 71.3}, {"member": "n = 2 (Hf14Zr14Y2Ta2O64)", "note": "In HSE06 the tetragonal cell has distorted with the cell's own period, and only 64% of the Hf and Zr that could have eight bonds keep them. That can halve its permittivity. The other methods are in a less distorted form. The tetragonal phase's ions don't respond linearly to fields of ±1 MV/cm in r²SCAN+rVV10, so its linear values may hold only for much smaller ones.", "r²SCAN+rVV10": 53.9, "r²SCAN": 60.8, "PBEsol": 60.0, "LDA": 49.1, "HSE06": 43.7}, {"member": "n = 4 (Hf12Zr12Y4Ta4O64)", "r²SCAN+rVV10": 37.3, "r²SCAN": 43.6, "PBEsol": 38.8, "LDA": 34.2, "HSE06": 39.6}], "agreement": {"margin": 0.5, "all methods": {"on_each_member's_sign": {"agree": 4, "disagree": 0}, "on_each_pair's_order": {"agree": 5, "disagree": 1}}, "r²SCAN against r²SCAN+rVV10": {"on_each_member's_sign": {"agree": 4, "disagree": 0}, "on_each_pair's_order": {"agree": 6, "disagree": 0}, "mean_difference": 6.93, "mean_absolute_difference_as_percent_of_the_mean_size": 13.5, "mean_absolute_difference_in_changes_between_members_as_percent_of_their_mean_size": 35.0}, "PBEsol against r²SCAN+rVV10": {"on_each_member's_sign": {"agree": 4, "disagree": 0}, "on_each_pair's_order": {"agree": 6, "disagree": 0}, "mean_difference": 0.425, "mean_absolute_difference_as_percent_of_the_mean_size": 8.2, "mean_absolute_difference_in_changes_between_members_as_percent_of_their_mean_size": 27.7}, "LDA against r²SCAN+rVV10": {"on_each_member's_sign": {"agree": 4, "disagree": 0}, "on_each_pair's_order": {"agree": 5, "disagree": 1}, "mean_difference": -15.7, "mean_absolute_difference_as_percent_of_the_mean_size": 25.8, "mean_absolute_difference_in_changes_between_members_as_percent_of_their_mean_size": 72.0}, "HSE06 against r²SCAN+rVV10": {"on_each_member's_sign": {"agree": 4, "disagree": 0}, "on_each_pair's_order": {"agree": 6, "disagree": 0}, "mean_difference": -6.5, "mean_absolute_difference_as_percent_of_the_mean_size": 14.8, "mean_absolute_difference_in_changes_between_members_as_percent_of_their_mean_size": 48.6}}}, {"quantity": "the monoclinic phase's mean static permittivity", "methods_and_checks": ["DFT, for one domain at 0 K, from structures that the learned potential PET-MAD proposed. Each functional has its own relaxations. Against measurements, the static permittivity of stress-free cells in r²SCAN+rVV10 had errors of −31 to +145% (8 values) in HfO2 and its alloys and −11 to +27% (6 values) in ZrO2 and its alloys."], "members": [{"member": "n = 0 (Hf16Zr16O64)", "r²SCAN+rVV10": 18.5, "r²SCAN": 18.8, "PBEsol": 19.4, "LDA": 18.5, "HSE06": 18.1}, {"member": "n = 1 (Hf15Zr15YTaO64)", "r²SCAN+rVV10": 18.7, "r²SCAN": 19.1, "PBEsol": 19.6, "LDA": 18.7, "HSE06": 18.3}, {"member": "n = 2 (Hf14Zr14Y2Ta2O64)", "r²SCAN+rVV10": 19.0, "r²SCAN": 19.4, "PBEsol": 19.9, "LDA": 18.9, "HSE06": 18.6}, {"member": "n = 4 (Hf12Zr12Y4Ta4O64)", "r²SCAN+rVV10": 19.4, "r²SCAN": 19.7, "PBEsol": 20.2, "LDA": 19.2, "HSE06": 18.9}], "agreement": {"margin": 0.2, "all methods": {"on_each_member's_sign": {"agree": 4, "disagree": 0}, "on_each_pair's_order": {"agree": 4, "disagree": 0, "too_close_to_tell": 2}}, "r²SCAN against r²SCAN+rVV10": {"on_each_member's_sign": {"agree": 4, "disagree": 0}, "on_each_pair's_order": {"agree": 5, "disagree": 0, "too_close_to_tell": 1}, "mean_difference": 0.35, "mean_absolute_difference_as_percent_of_the_mean_size": 1.9, "mean_absolute_difference_in_changes_between_members_as_percent_of_their_mean_size": 13.3}, "PBEsol against r²SCAN+rVV10": {"on_each_member's_sign": {"agree": 4, "disagree": 0}, "on_each_pair's_order": {"agree": 5, "disagree": 0, "too_close_to_tell": 1}, "mean_difference": 0.875, "mean_absolute_difference_as_percent_of_the_mean_size": 4.6, "mean_absolute_difference_in_changes_between_members_as_percent_of_their_mean_size": 10.0}, "LDA against r²SCAN+rVV10": {"on_each_member's_sign": {"agree": 4, "disagree": 0}, "on_each_pair's_order": {"agree": 4, "disagree": 0, "too_close_to_tell": 2}, "mean_difference": -0.075, "mean_absolute_difference_as_percent_of_the_mean_size": 0.4, "mean_absolute_difference_in_changes_between_members_as_percent_of_their_mean_size": 23.3}, "HSE06 against r²SCAN+rVV10": {"on_each_member's_sign": {"agree": 4, "disagree": 0}, "on_each_pair's_order": {"agree": 5, "disagree": 0, "too_close_to_tell": 1}, "mean_difference": -0.425, "mean_absolute_difference_as_percent_of_the_mean_size": 2.2, "mean_absolute_difference_in_changes_between_members_as_percent_of_their_mean_size": 10.0}}}]}